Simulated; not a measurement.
{"series": "Loss of F from RuFₙ as a radical, in the gas", "what_changes": "the number of ligands, n", "about": "These values are gathered from the members' own records, and the series may have further members that aren't given here. A pair of members is compared in the methods that have both. The methods disagree on it if two put it in opposite orders, each by more than any stated margin, and it's otherwise too close to tell if one is within that margin. Signs are counted likewise. A percentage is null where the mean size is within the margin. Agreement between methods doesn't show that they're right.", "quantities": [{"quantity": "the reaction's enthalpy at 298 K, in kJ/mol", "methods_and_checks": ["Single points, in Gaussian bases, on PBE0-D3(BJ) structures, with shared vibrational and spin–orbit terms. CCSD(T) is in a triple-zeta basis, with MP2's correction to quadruple zeta. A member may never have been made. The check that follows covers only the members that are marked as within it. On 30 measured transition metals' bond enthalpies (nearly all to F, Cl or methyl, and none of them to Zr or Hf), ωB97M-V is off by a mean of 18 kJ/mol (4.8%), and passes the marks that were set beforehand."], "members": [{"member": "RuF6", "ωB97M-V": 152.1, "PBE0-D3(BJ)": 168.0, "r²SCAN-D4": 237.0, "ωB97M(2)": 190.3, "CCSD(T)": 153.3}, {"member": "RuF5", "ωB97M-V": 243.8, "PBE0-D3(BJ)": 248.7, "r²SCAN-D4": 296.4, "ωB97M(2)": 257.2, "CCSD(T)": 232.3}, {"member": "RuF4", "ωB97M-V": 323.5, "PBE0-D3(BJ)": 341.7, "r²SCAN-D4": 388.4, "ωB97M(2)": 336.3, "CCSD(T)": 338.4}, {"member": "RuF3", "note": "RuF2 has a degenerate ground state, whose spin–orbit lowering (about 12 kJ/mol to first order) is treated only roughly, and may be missed in part or wholly. Every method shares that error.", "ωB97M-V": 313.9, "PBE0-D3(BJ)": 310.9, "r²SCAN-D4": 343.7, "ωB97M(2)": 315.7, "CCSD(T)": 300.2}, {"member": "RuF2", "note": "ωB97M-V's reaction energy is 26 kJ/mol below CCSD(T)'s 534 (both electronic), so the main value is unsure. RuF2 has a degenerate ground state, whose spin–orbit lowering (about 12 kJ/mol to first order) is treated only roughly, and may be missed in part or wholly. Every method shares that error. RuF has a degenerate ground state, whose spin–orbit lowering (about 17 kJ/mol to first order) is treated only roughly, and may be missed in part or wholly. Every method shares that error.", "ωB97M-V": 501.8, "PBE0-D3(BJ)": 512.8, "r²SCAN-D4": 540.1, "ωB97M(2)": 516.7, "CCSD(T)": 527.8}, {"member": "RuF", "note": "ωB97M-V's reaction energy is 33 kJ/mol above CCSD(T)'s 397 (both electronic), so the main value is unsure. RuF has a degenerate ground state, whose spin–orbit lowering (about 17 kJ/mol to first order) is treated only roughly, and may be missed in part or wholly. Every method shares that error. Ru has a degenerate ground state, whose spin–orbit lowering (about 17 kJ/mol to first order) is treated only roughly, and may be missed in part or wholly. Every method shares that error.", "ωB97M-V": 428.2, "PBE0-D3(BJ)": 393.7, "r²SCAN-D4": 411.4, "ωB97M(2)": 406.7, "CCSD(T)": 394.9}], "agreement": {"margin": 4.0, "all methods": {"on_each_member's_sign": {"agree": 6, "disagree": 0}, "on_each_pair's_order": {"agree": 15, "disagree": 0}}, "PBE0-D3(BJ) against ωB97M-V": {"on_each_member's_sign": {"agree": 6, "disagree": 0}, "on_each_pair's_order": {"agree": 15, "disagree": 0}, "mean_difference": 2.08, "mean_absolute_difference_as_percent_of_the_mean_size": 4.5, "mean_absolute_difference_in_changes_between_members_as_percent_of_their_mean_size": 14.1}, "r²SCAN-D4 against ωB97M-V": {"on_each_member's_sign": {"agree": 6, "disagree": 0}, "on_each_pair's_order": {"agree": 15, "disagree": 0}, "mean_difference": 42.3, "mean_absolute_difference_as_percent_of_the_mean_size": 14.6, "mean_absolute_difference_in_changes_between_members_as_percent_of_their_mean_size": 27.2}, "ωB97M(2) against ωB97M-V": {"on_each_member's_sign": {"agree": 6, "disagree": 0}, "on_each_pair's_order": {"agree": 15, "disagree": 0}, "mean_difference": 9.93, "mean_absolute_difference_as_percent_of_the_mean_size": 5.2, "mean_absolute_difference_in_changes_between_members_as_percent_of_their_mean_size": 14.6}, "CCSD(T) against ωB97M-V": {"on_each_member's_sign": {"agree": 6, "disagree": 0}, "on_each_pair's_order": {"agree": 15, "disagree": 0}, "mean_difference": -2.73, "mean_absolute_difference_as_percent_of_the_mean_size": 5.1, "mean_absolute_difference_in_changes_between_members_as_percent_of_their_mean_size": 17.1}}}, {"quantity": "the length of the bond that breaks, in Å", "methods_and_checks": ["Relaxed in PBE0-D3(BJ), in the DFT code. On 33 measured gas-phase bond lengths, PBE0-D3(BJ) is off by a mean of 0.009 Å (0.5%), and passes the marks that were set beforehand."], "members": [{"member": "RuF6", "PBE0-D3(BJ)": 1.808}, {"member": "RuF5", "PBE0-D3(BJ)": 1.827}, {"member": "RuF4", "PBE0-D3(BJ)": 1.836}, {"member": "RuF3", "PBE0-D3(BJ)": 1.857}, {"member": "RuF2", "PBE0-D3(BJ)": 1.87}, {"member": "RuF", "PBE0-D3(BJ)": 1.903}]}]}